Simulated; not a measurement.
{"formula": "Sm", "space_group": "Fm-3m", "property": "surface energy and work function", "of": {"face": "(1 1 0)", "termination": "half a plane of Sm, with Sm at 1.81 Å beneath it as cut"}, "method": {"name": "r²SCAN on a slab", "program": "our DFT code", "known_error": "In our r²SCAN tests, work functions were 0.2 eV too low on average and up to 0.7 (37 faces of 16 crystals), and five elements' mean surface energies within 21% of measurement; compounds' are untested."}, "notes": ["The surface stress is rough: in our test on one face of a metal, it went from 0.8 to 1.9 N/m with the mesh and the thickness.", "The cut leaves half of one plane on each side, and a face that ends in a whole plane can have very different values.", "The cut breaks 32.2 Sm–Sm (3.63 Å) bonds per nm², for the two new faces together.", "The slab is bare and stoichiometric. A learned potential (PET-OMat) chose its cut and starting positions, from which r²SCAN relaxed it. A reconstruction may have been missed, and no other thickness was tried.", "The remaining notes are on the crystal's structure and ground state.", "Sm is calculated as trivalent, with its 4f electrons held in the core, so their moment and levels are left out. Its PAW file is pslibrary's, regenerated with an added f projector that was set by agreement with VASP."], "structure": {"cell": {"a": 5.133}, "sites": [["Sm", "4a", 0, 0, 0]], "relaxed_in": "r²SCAN", "starting_structure": "a calculated one from the Open Quantum Materials Database", "slab": {"atoms": 18, "thickness_A": 16.3, "surface_cell": {"a": 3.63, "b": 10.27, "gamma": 90.0}}}, "values": {"surface_energy_J_per_m2": 1.0, "work_function_eV": 3.14, "tensile_surface_stress_averaged_over_directions_N_per_m": 1.1, "outer_atoms_move_out_from_slab_middle_A": {"Sm": -0.36}}, "measured": ["Measured on Sm (rhombohedral, R-3m): work function 2.7 eV."], "ground_state": {"method": "r²SCAN", "program": "our DFT code", "energy_above_hull_meV_per_atom": 15, "magnetic_order_without_4f_moments": "none"}, "notes_on_the_results": {"notes": ["Another cut of this face gives 1.02 J/m².", "The remaining notes are on the crystal's structure and ground state.", "The crystal lies 15 meV per atom above another structure of this formula, a measured one (COD 1540173) in space group P6_3/mmc."]}, "run_times": {"this_property": ["The learned potential PET-OMat, first guess at the structure, which DFT may not use (1 atom): 7 s on 4 vCPUs (AMD EPYC).", "The learned potential PET-OMat, screening and relaxations of candidate slabs, 3 runs (at most 112 atoms): from 12 s (1 face) to 28 s (7 faces) on 16 vCPUs (AMD EPYC), summing to 58 s.", "Our DFT code, r²SCAN relaxation in a fixed cell, 2 runs (100 k-points, cell with vacuum): 13 s (5 atoms, 3 steps) and 25 s (6 atoms, 5 steps) on 4 vCPUs (Intel Xeon).", "Our DFT code, r²SCAN relaxation in a fixed cell, 2 runs (cell with vacuum): 21 s (9 atoms, 80 k-points, 4 steps) and 28 s (18 atoms, 40 k-points, 7 steps) on 16 vCPUs.", "Our DFT code, r²SCAN single point, 7 runs: from 16 s (5 atoms, 225 k-points, cell with vacuum) to 68 s (9 atoms, 165 k-points, cell with vacuum) on 4 vCPUs (Intel Xeon), summing to 4.3 min.", "Our DFT code, r²SCAN single point (18 atoms, 90 k-points, cell with vacuum): 24 s on 16 vCPUs (AMD EPYC).", "Together these used 55 vCPU-minutes.", "These runs were for 4 cuts of its faces together."]}}